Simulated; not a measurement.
{"film": "amorphous Ge₂As₃Se₅", "guest": "W", "method": "Plane-wave PAW DFT in our DFT code, at Γ, in fixed periodic cells with one added atom of the guest. Many starts were proposed by a learned potential, and r²SCAN found every structure here, with a cutoff of 330 eV, coarse grids and a held total spin. Energies are single points at those structures, with a free spin and the program's search for lower electronic states, in r²SCAN, r²SCAN+rVV10 and PBEsol at 570 eV, and in HSE06 and DD-PBE0 at 510 eV. (The cutoffs are smooth, and the program's warnings quote their upper ends, 10% higher.) Another method may prefer another site, spin or path than r²SCAN's. DD-PBE0 is PBE0 with 1/ε∞ of exact exchange, here 0.14. A full shell with a wide gap was tested for a magnetic state only in r²SCAN. There is no spin–orbit coupling, and no thermal or zero-point term. A cell's highest filled and lowest empty Kohn–Sham levels are given where they lie at the guest, shifted for its images, which can put them outside the gap.", "cells": "The film is modelled by 6 periodic cells, with no surface, which were chosen from 10 for a low energy and a wide gap. First a learned NEP potential quenched them from the melt at a median rate of about 0.5 K/ps under 0.3 GPa, and the learned PET-MAD-S 1.6 annealed those. r²SCAN, in an earlier build of our DFT code, then aged each by keeping whichever of over 100 local disturbances lowered it, and r²SCAN+rVV10 relaxed it to zero stress. This record uses 2 of them.", "check_against_measurements": "We found no measured energy of solution or charge level to check these against. In As₂Se₃, cells with Cu, Ag or Au are stablest at −1 at mid-gap, while tracers of all three drift as about +1 in the real glass. In HSE06, +1 lies under 0.1 eV higher (4% of the gap or less). The guest's Bader charge is nearly the same at both, so the glass holds the two further electrons. Ten ions' bonds in silica, two silicate glasses and As₂Se₃ were a mean of 3.7% from those in X-ray absorption, and mostly too long, which missed our mark of 3%. The measured ions have compensating charges nearby, which these lack, and six are in a glass of another composition.", "known_errors": "Cells scatter by a median 0.14 eV, and in 10 trials another seed's first search moved the stablest energy by a mean of 0.15 eV (each about 6% of a typical one), and at worst by 0.65 eV. In cells four times as large, 9 energies at charge +1 moved by a mean of 0.02 eV (about 1%), 16 at +2 by 0.10 eV (2%), and 10 at higher charges by 0.25 eV (5%), and at worst by 0.53 eV. About a tenth of charged sites have a potential that is centred away from the guest, and can be further off. VASP's r²SCAN, at the same structures, differed from 21 energies of solution by a mean of 0.04 eV (1.5%). A search twice as hard found a site over 0.1 eV lower for 16 of 81 charges, and ended that much higher for 3. Real films have rarer and deeper sites, and other defects, than a few small cells do, and their density may differ.", "film_alone": {"atoms_in_a_cell": {"As": 30, "Ge": 20, "Se": 50}, "density_g_per_cm3": 4.48, "r²SCAN_permittivity_at_Γ_as_a_median_of_three_cells": {"static": 9.21, "optical": 6.99}, "gap_at_Γ_eV": {"r²SCAN": 1.32, "r²SCAN+rVV10": 1.31, "PBEsol": 1.06, "HSE06": 1.78, "DD-PBE0": 1.85}, "flaws_summed_over_these_cells": {"As with 4 bonds": 1, "Ge with 3 bonds": 2, "Ge with 2 bonds": 2, "Se with 3 bonds": 3, "Se with 1 bonds": 2}}, "definitions": "An energy of solution is that of moving one atom from its own crystal (bcc W, relaxed in each semilocal method on a dense mesh), or from the vacuum, to the lowest site found in a cell. Any electrons go to or from the middle of that method's gap. A real contact sets another Fermi level, and each eV higher adds the charge × 1 eV, so a negative energy needn't mean that the metal dissolves. A charge is the whole cell's, and needn't be the guest's oxidation state. Its images are corrected by Kumagai and Oba's scheme. Charges from 0 to +5 were tried. A learned potential relaxed over 100 starts in a cell, in its voids and its bonds, and at each charge r²SCAN relaxed the lowest few and some others. The guest replaces no atom, so a slow reaction with the film could end lower. A charge has values only if r²SCAN leaves no loose electron, hole or spin in the film in at least half of the cells, though the film's own bonds may take up or give a pair of electrons. A level under 0 or over the gap lies in a band. Two of the film's atoms count as bonded up to 0.33 Å over their covalent radii's sum, unless both are Si, Ge, B or P and they share two or more N, O or C neighbours. A bond is listed as broken or made only if their distance also changes by over 0.5 Å, and a metal's contacts with metals, Si or Ge aren't listed.", "stablest_charge_at_mid-gap": {"r²SCAN": "0", "r²SCAN+rVV10": "0", "PBEsol": "0", "HSE06": "0", "DD-PBE0": "0"}, "its_mean_energy_of_solution_eV": {"from_its_crystal": {"r²SCAN": 0.51, "r²SCAN+rVV10": 0.5, "PBEsol": 0.28}, "from_the_free_atom": {"r²SCAN": -7.41, "r²SCAN+rVV10": -7.85, "PBEsol": -8.87, "HSE06": -6.82, "DD-PBE0": -7.35}}, "references'_moments_μB": {"the_free_atom": 6.0}, "mean_charge_levels_over_the_valence_edge_eV": {"r²SCAN": {"+5/+4": -0.73, "+4/+3": -0.65, "+3/+2": -0.39, "+2/+1": 0.19, "+1/0": 0.21}, "r²SCAN+rVV10": {"+5/+4": -0.75, "+4/+3": -0.64, "+3/+2": -0.41, "+2/+1": 0.18, "+1/0": 0.22}, "PBEsol": {"+5/+4": -0.92, "+4/+3": -0.62, "+3/+2": -0.59, "+2/0": 0.22}, "HSE06": {"+5/+4": -0.57, "+4/+3": -0.49, "+3/+2": -0.15, "+2/+1": 0.45, "+1/0": 0.58}, "DD-PBE0": {"+5/+4": -0.54, "+4/+3": -0.34, "+3/+2": -0.18, "+2/0": 0.54}}, "methods_agree_on": {"the_stablest_charge": true, "the_sign_from_its_crystal": true, "the_sign_from_the_free_atom": true}, "by_charge": {"0": {"mean_from_its_crystal_eV": {"r²SCAN": 0.51, "r²SCAN+rVV10": 0.5, "PBEsol": 0.28}, "mean_from_the_free_atom_eV": {"r²SCAN": -7.41, "r²SCAN+rVV10": -7.85, "PBEsol": -8.87, "HSE06": -6.82, "DD-PBE0": -7.35}, "r²SCAN_lowest_sites": {"cell 1": {"from_its_crystal_eV": 0.45, "film's_bonds_changed": {"broken": {"As–Se": 2, "Ge–Se": 4}, "made": {"As–Se": 1, "Ge–Se": 2}}, "neighbours_Å": "Se 2.25, Se 2.47, Se 2.47, Se 2.51, Se 2.56, Ge 3.04", "guest's_Bader_charge_e": 1.5, "cell's_moment_μB": 0, "lowest_empty_level": {"over_the_film's_valence_edge_eV": 0.81, "share_on_the_guest": 0.46}, "atoms_within_3.6_Å_of_the_guest_xyz": "Se 1.57 -0.21 -1.60; Se -0.67 -2.32 0.53; Se -2.24 -0.04 -1.04; Se 1.52 0.29 1.97; Se -0.51 2.48 0.36; Ge -1.73 1.16 2.21"}, "cell 2": {"from_its_crystal_eV": 0.58, "film's_bonds_changed": {"broken": {"As–Se": 3, "Ge–Se": 1}, "made": {"As–Se": 1, "As–As": 1}}, "neighbours_Å": "Se 2.48, Se 2.54, Se 2.56, As 2.57, As 2.62, Se 2.69, As 2.79, As 2.89, Ge 3.05", "guest's_Bader_charge_e": 1.18, "cell's_moment_μB": 0, "lowest_empty_level": {"over_the_film's_valence_edge_eV": 0.87, "share_on_the_guest": 0.24}, "atoms_within_3.6_Å_of_the_guest_xyz": "Se 2.39 -0.65 0.22; Se -2.42 0.09 0.78; Se -0.62 -1.89 -1.62; As -0.82 1.14 -2.16; As -0.49 -2.50 0.62; Se 0.18 0.64 2.61; As 2.23 1.57 -0.58; As -0.11 2.83 -0.56; Ge -1.45 2.17 1.57"}}}, "+1": {"mean_from_its_crystal_eV": {"r²SCAN": 0.96, "r²SCAN+rVV10": 0.94, "PBEsol": 0.76}, "mean_from_the_free_atom_eV": {"r²SCAN": -6.96, "r²SCAN+rVV10": -7.41, "PBEsol": -8.39, "HSE06": -6.51, "DD-PBE0": -6.95}, "r²SCAN_lowest_sites": {"cell 1": {"from_its_crystal_eV": 0.71, "charge_correction_in_that_eV": 0.11, "film's_bonds_changed": {"broken": {"As–Se": 1, "Ge–Se": 3}, "made": {"As–Se": 1, "Ge–Se": 1}}, "neighbours_Å": "Se 2.25, Se 2.47, Se 2.50, Se 2.54, Se 2.62", "guest's_Bader_charge_e": 1.42, "cell's_moment_μB": 1.0, "guest's_Hirshfeld_moment_μB": 0.77, "highest_filled_level": {"over_the_film's_valence_edge_eV": 0.05, "share_on_the_guest": 0.38}, "atoms_within_3.6_Å_of_the_guest_xyz": "Se 1.20 0.41 -1.86; Se 0.81 1.33 1.92; Se -1.80 -1.66 -0.45; Se -1.92 1.66 -0.15; Se 1.27 -1.96 1.18; Ge -0.17 -3.31 -0.18; Ge -0.60 3.25 1.29"}, "cell 2": {"from_its_crystal_eV": 1.22, "charge_correction_in_that_eV": 0.09, "film's_bonds_changed": {"broken": {"As–Se": 3, "As–Ge": 1, "Ge–Se": 1}, "made": {"As–Se": 1, "Ge–Ge": 1}}, "neighbours_Å": "Se 2.51, Se 2.53, Se 2.55, Ge 2.60, As 2.62, As 2.66, As 2.67, Se 2.78", "guest's_Bader_charge_e": 1.17, "cell's_moment_μB": 1.0, "guest's_Hirshfeld_moment_μB": 0.12, "atoms_within_3.6_Å_of_the_guest_xyz": "Se -0.31 -1.31 -2.12; Se 2.12 -1.25 0.59; Se -2.42 0.19 0.80; Ge -0.97 2.19 1.01; As -0.73 -2.38 0.83; As -0.98 0.92 -2.30; As 1.83 1.76 -0.85; Se 0.14 0.69 2.69"}}}, "+2": {"mean_from_its_crystal_eV": {"r²SCAN": 1.43, "r²SCAN+rVV10": 1.41, "PBEsol": 0.91}, "mean_from_the_free_atom_eV": {"r²SCAN": -6.49, "r²SCAN+rVV10": -6.95, "PBEsol": -8.24, "HSE06": -6.07, "DD-PBE0": -6.59}, "r²SCAN_lowest_sites": {"cell 1": {"from_its_crystal_eV": 1.09, "charge_correction_in_that_eV": 0.46, "film's_bonds_changed": {"broken": {"As–Se": 1, "Ge–Se": 4}, "made": {"As–Se": 1, "Ge–Se": 1}}, "neighbours_Å": "Se 2.25, Se 2.39, Se 2.45, Se 2.54, Se 2.61", "guest's_Bader_charge_e": 1.47, "cell's_moment_μB": 0, "lowest_empty_level": {"over_the_film's_valence_edge_eV": 0.49, "share_on_the_guest": 0.39}, "atoms_within_3.6_Å_of_the_guest_xyz": "Se -1.12 -0.30 1.93; Se 1.77 1.54 0.43; Se -1.49 1.57 -1.13; Se -0.96 -1.49 -1.81; Se 1.85 -1.83 0.19; Ge -0.04 3.16 0.08; Ge 0.66 -3.10 -1.38"}, "cell 2": {"from_its_crystal_eV": 1.78, "charge_correction_in_that_eV": 0.39, "film's_bonds_changed": {"broken": {"As–Se": 3, "As–Ge": 1, "Ge–Se": 3}, "made": {"As–Se": 1, "As–Ge": 1, "Ge–Se": 1}}, "neighbours_Å": "Se 2.40, Se 2.53, Se 2.56, Se 2.56, As 2.63, As 2.65, As 2.70", "guest's_Bader_charge_e": 1.32, "cell's_moment_μB": 0, "lowest_empty_level": {"over_the_film's_valence_edge_eV": 0.18, "share_on_the_guest": 0.33}, "atoms_within_3.6_Å_of_the_guest_xyz": "Se -2.36 -0.07 0.45; Se 0.14 -1.05 -2.30; Se 2.12 -1.27 0.64; Se -0.08 1.04 2.34; As -0.66 -2.45 0.69; As -0.90 1.05 -2.27; As 1.80 1.81 -0.88"}}}, "+3": {"mean_from_its_crystal_eV": {"r²SCAN": 2.48, "r²SCAN+rVV10": 2.47, "PBEsol": 2.03}, "mean_from_the_free_atom_eV": {"r²SCAN": -5.44, "r²SCAN+rVV10": -5.89, "PBEsol": -7.12, "HSE06": -5.03, "DD-PBE0": -5.49}, "r²SCAN_lowest_sites": {"cell 1": {"from_its_crystal_eV": 2.14, "charge_correction_in_that_eV": 0.92, "film's_bonds_changed": {"broken": {"As–Se": 1, "Ge–Se": 4}, "made": {"As–Se": 1, "Ge–Se": 1}}, "neighbours_Å": "Se 2.26, Se 2.39, Se 2.45, Se 2.54, Se 2.61", "guest's_Bader_charge_e": 1.48, "cell's_moment_μB": 1.0, "guest's_Hirshfeld_moment_μB": 0.01, "atoms_within_3.6_Å_of_the_guest_xyz": "Se -1.12 -0.28 1.94; Se 1.79 1.53 0.40; Se -1.49 1.57 -1.14; Se -0.98 -1.50 -1.79; Se 1.85 -1.84 0.20; Ge -0.02 3.15 0.06; Ge 0.63 -3.11 -1.34"}, "cell 2": {"from_its_crystal_eV": 2.82, "charge_correction_in_that_eV": 0.72, "film's_bonds_changed": {"broken": {"As–Se": 5}, "made": {"As–Se": 3, "Ge–Se": 1}}, "neighbours_Å": "Se 2.41, Se 2.46, As 2.54, Se 2.54, As 2.64, Se 2.77", "guest's_Bader_charge_e": 1.22, "cell's_moment_μB": 1.0, "guest's_Hirshfeld_moment_μB": 0.69, "highest_filled_level": {"over_the_film's_valence_edge_eV": -0.55, "share_on_the_guest": 0.33}, "atoms_within_3.6_Å_of_the_guest_xyz": "Se 1.20 0.03 -2.09; Se -0.60 2.35 0.40; As -1.73 -1.57 -0.99; Se 1.62 -1.82 0.74; As 0.96 0.55 2.40; Se -0.88 -1.02 2.42; As -2.89 0.45 -1.90"}}}, "+4": {"mean_from_its_crystal_eV": {"r²SCAN": 3.8, "r²SCAN+rVV10": 3.76, "PBEsol": 3.17}, "mean_from_the_free_atom_eV": {"r²SCAN": -4.13, "r²SCAN+rVV10": -4.59, "PBEsol": -5.97, "HSE06": -3.64, "DD-PBE0": -4.23}, "r²SCAN_lowest_sites": {"cell 1": {"from_its_crystal_eV": 3.35, "charge_correction_in_that_eV": 1.52, "film's_bonds_changed": {"broken": {"As–Se": 1, "Ge–Se": 4}, "made": {"As–Se": 2, "Ge–Se": 1}}, "neighbours_Å": "Se 2.24, Se 2.40, Se 2.41, Se 2.53, Se 2.71", "guest's_Bader_charge_e": 1.5, "cell's_moment_μB": 0, "atoms_within_3.6_Å_of_the_guest_xyz": "Se 1.18 0.15 -1.90; Se 1.16 1.21 1.72; Se -1.83 1.54 -0.32; Se -1.79 -1.77 -0.26; Se 1.25 -2.04 1.27; Ge -0.52 2.93 1.24; Ge -0.15 -3.42 -0.08"}, "cell 2": {"from_its_crystal_eV": 4.25, "charge_correction_in_that_eV": 1.92, "film's_bonds_changed": {"broken": {"As–Se": 3, "As–As": 1, "Ge–Se": 1}, "made": {"As–Se": 3, "Ge–Se": 1}}, "neighbours_Å": "Se 2.44, Se 2.48, Se 2.51, As 2.53, As 2.67, As 2.67, Se 2.82, Ge 2.90", "guest's_Bader_charge_e": 1.24, "cell's_moment_μB": 0, "lowest_empty_level": {"over_the_film's_valence_edge_eV": -0.43, "share_on_the_guest": 0.39}, "atoms_within_3.6_Å_of_the_guest_xyz": "Se -2.29 0.31 0.79; Se -0.32 -1.18 -2.16; Se 2.22 -1.14 0.31; As 0.98 2.30 -0.37; As -0.63 -2.42 0.94; As -0.95 1.06 -2.26; Se 0.25 0.62 2.74; Ge -0.98 2.34 1.39"}}}, "+5": {"mean_from_its_crystal_eV": {"r²SCAN": 5.19, "r²SCAN+rVV10": 5.17, "PBEsol": 4.62}, "mean_from_the_free_atom_eV": {"r²SCAN": -2.74, "r²SCAN+rVV10": -3.19, "PBEsol": -4.52, "HSE06": -2.18, "DD-PBE0": -2.76}, "r²SCAN_lowest_sites": {"cell 1": {"from_its_crystal_eV": 4.72, "charge_correction_in_that_eV": 2.24, "film's_bonds_changed": {"broken": {"As–Se": 1, "Ge–Se": 4}, "made": {"As–Se": 2, "Ge–Se": 1}}, "neighbours_Å": "Se 2.24, Se 2.40, Se 2.41, Se 2.53, Se 2.71", "guest's_Bader_charge_e": 1.51, "cell's_moment_μB": 1.0, "atoms_within_3.6_Å_of_the_guest_xyz": "Se 1.18 0.17 -1.90; Se 1.12 1.21 1.75; Se -1.84 1.53 -0.31; Se -1.78 -1.78 -0.28; Se 1.30 -2.04 1.24; Ge -0.56 2.92 1.27; Ge -0.13 -3.41 -0.08"}, "cell 2": {"from_its_crystal_eV": 5.66, "charge_correction_in_that_eV": 2.5, "film's_bonds_changed": {"broken": {"As–Se": 5, "As–As": 1}, "made": {"As–Se": 4, "Ge–Se": 1}}, "neighbours_Å": "Se 2.41, Se 2.46, As 2.54, Se 2.56, As 2.63, Se 2.75", "guest's_Bader_charge_e": 1.21, "cell's_moment_μB": 1.0, "guest's_Hirshfeld_moment_μB": 0.61, "atoms_within_3.6_Å_of_the_guest_xyz": "Se 1.15 0.06 -2.12; Se -0.42 2.35 0.60; As -1.82 -1.41 -1.08; Se 1.64 -1.77 0.84; As 1.03 -0.05 2.42; Se -1.15 -1.00 2.29; As -2.94 0.62 -1.95"}}}}, "doubts": ["Some of these results are doubtful; see the notes after them."], "notes_on_the_results": {"doubts": ["No lower charge than the stablest was tried.", "At charge 0 in cell 1, the guest binds to or undoes a flaw of the cell's own (As with 4 bonds, Ge with 2 bonds, Se with 1 bonds), which may hold some of the charge, and may be rarer in a real film.", "At charge 0 in cell 2, the guest binds to or undoes a flaw of the cell's own (Se with 3 bonds), which may hold some of the charge, and may be rarer in a real film.", "At charge 0, the cells' sites rank quite differently in PBEsol than in r²SCAN, so the mean there is probably too high, and its levels unsure.", "At charge +1 in cell 1, the guest binds to or undoes a flaw of the cell's own (Se with 1 bonds), which may hold some of the charge, and may be rarer in a real film.", "At charge +1 in cell 2, in r²SCAN, r²SCAN+rVV10, PBEsol, HSE06 and DD-PBE0, a hole lies in the film, or in a new bond between its anions.", "At charge +1 in cell 2, the guest binds to or undoes a flaw of the cell's own (Se with 1 bonds, Se with 3 bonds), which may hold some of the charge, and may be rarer in a real film.", "At charge +1, the cells' sites rank quite differently in PBEsol than in r²SCAN, so the mean there is probably too high, and its levels unsure.", "At charge +2 in cell 1, the guest binds to or undoes a flaw of the cell's own (Se with 1 bonds), which may hold some of the charge, and may be rarer in a real film.", "At charge +2 in cell 2, the guest binds to or undoes a flaw of the cell's own (Se with 1 bonds, Se with 3 bonds), which may hold some of the charge, and may be rarer in a real film.", "At charge +3 in cell 1, in r²SCAN, r²SCAN+rVV10, PBEsol, HSE06 and DD-PBE0, a hole lies in the film, or in a new bond between its anions.", "At charge +3 in cell 1, the guest binds to or undoes a flaw of the cell's own (Ge with 2 bonds, Se with 1 bonds), which may hold some of the charge, and may be rarer in a real film.", "At charge +3 in cell 2, the guest binds to or undoes a flaw of the cell's own (Ge with 3 bonds, Se with 1 bonds, Se with 3 bonds), which may hold some of the charge, and may be rarer in a real film.", "At charge +4 in cell 1, in r²SCAN, r²SCAN+rVV10, PBEsol, HSE06 and DD-PBE0, a hole lies in the film, or in a new bond between its anions.", "At charge +4 in cell 1, the guest binds to or undoes a flaw of the cell's own (Se with 1 bonds), which may hold some of the charge, and may be rarer in a real film.", "At charge +4 in cell 2, the guest binds to or undoes a flaw of the cell's own (Ge with 3 bonds, Se with 1 bonds, Se with 3 bonds), which may hold some of the charge, and may be rarer in a real film.", "At charge +5 in cell 1, in r²SCAN, r²SCAN+rVV10, PBEsol, HSE06 and DD-PBE0, a hole lies in the film, or in a new bond between its anions.", "At charge +5 in cell 1, the guest binds to or undoes a flaw of the cell's own (Se with 1 bonds), which may hold some of the charge, and may be rarer in a real film.", "At charge +5 in cell 2, in PBEsol, a hole lies in the film, or in a new bond between its anions.", "At charge +5 in cell 2, the guest binds to or undoes a flaw of the cell's own (Ge with 3 bonds, Se with 1 bonds, Se with 3 bonds), which may hold some of the charge, and may be rarer in a real film."]}, "run_times": ["the guest's starting places, by geometry alone, 2 runs: 7 to 8 s each on 4 vCPUs (AMD EPYC 9755).", "relaxations with a learned potential, and not DFT, 24 runs (101 atoms): 4 to 23 s each on one shared H100.", "relaxations at each charge, in r²SCAN at the searches' cutoff, in our DFT code, 2 runs (101 atoms): 496 to 532 s each on one H100.", "single points in r²SCAN, then r²SCAN+rVV10, then PBEsol, with the search for lower states, in our DFT code, 14 runs (100 to 101 atoms): 223 to 1,256 s each on 8 vCPUs (AMD EPYC, AMD EPYC 9755, Intel Xeon).", "single points in HSE06, then DD-PBE0, with the search for lower states, in our DFT code, 2 runs (100 atoms): 1,172 to 3,849 s each on 16 vCPUs (AMD EPYC, Intel Xeon).", "relaxations at each charge, in r²SCAN at the searches' cutoff, in our DFT code, 2 runs (101 atoms): 5,603 to 9,614 s each on 4 vCPUs (AMD EPYC 9755).", "relaxations of the film with the guest taken out, in r²SCAN at the searches' cutoff, in our DFT code, 2 runs (100 atoms): 2,086 to 3,438 s each on 4 vCPUs (AMD EPYC 9755).", "single points in r²SCAN, with the search for lower states, in our DFT code, 2 runs (100 atoms): 804 to 2,244 s each on 8 vCPUs (AMD EPYC 9755).", "single points in HSE06, then DD-PBE0, with the search for lower states, in our DFT code, 12 runs (101 atoms): 41 to 77 s each on one H100.", "the free atom in r²SCAN, in our DFT code (1 atoms): 44 s on 8 vCPUs (AMD EPYC).", "the free atom in r²SCAN+rVV10, in our DFT code (1 atoms): 45 s on 8 vCPUs (AMD EPYC).", "the free atom in PBEsol, in our DFT code (1 atoms): 18 s on 8 vCPUs (AMD EPYC).", "the free atom in HSE06, in our DFT code (1 atoms): 46 s on 8 vCPUs (AMD EPYC).", "the free atom in DD-PBE0, in our DFT code (1 atoms): 70 s on 8 vCPUs (AMD EPYC 9755).", "the guest's own crystal, relaxed in r²SCAN, in our DFT code (1 atoms): 10 s on 8 vCPUs (AMD EPYC).", "the guest's own crystal, relaxed in r²SCAN+rVV10, in our DFT code (1 atoms): 9 s on 8 vCPUs (AMD EPYC).", "the guest's own crystal, relaxed in PBEsol, in our DFT code (1 atoms): 8 s on 8 vCPUs (AMD EPYC)."]}